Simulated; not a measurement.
{"formula": "Ba4RhAuZn2", "space_group": "P-6m2", "property": "orbital make-up of the electronic states", "method": {"name": "r²SCAN+rVV10, with Löwdin's projections of the states", "program": "our DFT code", "known_error": "In our tests on 61 crystals, our DFT code and VASP agreed within 0.05 eV on a centre and 1 point on a share nine times in ten, but another choice of orbitals often changes a share by 10 to 60% of itself, and typically moves a centre by 0.1 eV, or by 0.3 for an early metal's d and 0.7 for a metal's p."}, "notes": ["Our DFT code projects the states on free atoms' orbitals, made orthogonal by Löwdin's method, and our own script averages over energy, so counts and shares are approximate.", "A shell's centre is the mean energy of the middle 80% of its filled states, over all its element's atoms, and its marks are the means around their 10% and 90% points. Its count includes its share of the bonds, so a formally empty shell has one too.", "In our tests against measurement (in arXiv:1505.05245 and arXiv:2007.11150), r²SCAN put the d states of Zn and Cd 1.6 to 3.2 eV too high.", "Energies are from the Fermi level, and states are counted down to −12 eV, or −17 for Ba 5p and Zn 3d. A shell may have gaps between its marks, so its centre is a mean and needn't be a level. Weight in a distant band can pull a mark far out, and the centre too.", "Densities of states are of both spins, and are converged to about 5%, except beside narrow peaks and in dips. Those at the Fermi level are averaged over about 0.1 eV, so beside a steep edge they take in its tail.", "The rest of the states lies in shells that aren't named, such as most elements' outer s, or in no orbital, as between the atoms. Most metals' empty p shells aren't projected on, so their neighbours' counts and shares take in part of that weight.", "The empty d shell of Ba is projected on for the shares, and not for the counts.", "The d shell of Ba is wide enough to take in part of the neighbours' states, so its weight at the Fermi level can be too high.", "These states are calculated without spin–orbit coupling, which would split Au 5d and Ba 5p."], "structure": {"cell": {"a": 4.529, "c": 16.898}, "sites": [["Ba", "2g", 0, 0, 0.3726], ["Ba", "2h", "1/3", "2/3", 0.1212], ["Rh", "1e", "2/3", "1/3", 0], ["Au", "1f", "2/3", "1/3", 0.5], ["Zn", "1a", 0, 0, 0], ["Zn", "1d", "1/3", "2/3", 0.5]], "relaxed_in": "r²SCAN+rVV10", "starting_structure": "a calculated one from the Open Quantum Materials Database"}, "values": {"filled_shells": {"Ba 5p": {"electrons_per_atom": 6.0, "centre_eV": -14.31, "lower_mark_eV": -14.6, "upper_mark_eV": -14.0}, "Rh 4d": {"electrons_per_atom": 9.0, "centre_eV": -1.86, "lower_mark_eV": -2.7, "upper_mark_eV": -1.3}, "Au 5d": {"electrons_per_atom": 9.8, "centre_eV": -4.98, "lower_mark_eV": -6.0, "upper_mark_eV": -4.6}, "Zn 3d": {"electrons_per_atom": 10.0, "centre_eV": -7.44, "lower_mark_eV": -7.7, "upper_mark_eV": -7.2}}, "states_at_the_fermi_level_per_eV_per_atom": 0.56, "mean_states_per_eV_per_atom_in_ranges_from_the_fermi_level": {"−1.5 to 0 eV": 0.54, "−0.3 to 0 eV": 0.53, "0 to 0.3 eV": 1.08, "0 to 1.5 eV": 1.16}, "shares_at_the_fermi_level_percent": {"Ba 5d": 60, "Rh 4d": 8, "Au 5d": 1, "the rest": 30}, "states_at_the_fermi_level_per_eV_per_atom_of_its_element": {"Ba 5d": 0.68, "Rh 4d": 0.38, "Au 5d": 0.035, "Zn 3d": 0.005}}, "ground_state": {"method": "r²SCAN+rVV10", "program": "our DFT code", "energy_above_hull_meV_per_atom": 18, "magnetic_order": "none"}, "notes_on_the_results": {"notes": ["Within 1.5 eV of the Fermi level the density of states, per eV and atom and averaged over about 0.1 eV, is highest (1.41) at +0.90 eV. Within 1.5 eV of the Fermi level it is lowest (0.21) at −1.30 eV."]}, "run_times": {"this_property": ["Our DFT code, r²SCAN+rVV10 single point with density of states, 2 runs (8 atoms, 243 k-points, 1,156-point k-mesh for the density of states): 32 to 39 s each on 16 vCPUs (AMD EPYC).", "Of these, the runs added for the analysis of the shells (methods run: r²SCAN+rVV10) used 8.5 vCPU-minutes.", "Of these, the runs added for the analysis of the Fermi level (methods run: r²SCAN+rVV10) used 10 vCPU-minutes.", "A calculation may also rest on runs that weren't added for it."]}}